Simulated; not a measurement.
{"formula": "C7H16N2O9", "space_group": "P2_12_12", "property": "band gap", "method": {"name": "HSE06, without phonons or spin–orbit coupling, but for the values that name the coupling", "program": "dft", "known_error": "In our tests on crystals of molecules or rare-gas atoms, HSE06's gap was 2 to 4.6 eV narrower than our G₀W₀'s and 3.8 narrower than one measured band gap, though 0.3 above one edge of absorption."}, "notes": ["HSE06's band edges were sought on its k-mesh, at points where the ground state's bands lie at or near their edges, and where its own levels pointed to a narrower gap. So a place that symmetry doesn't fix is usually taken from those bands, and is only rough.", "Coordinates of k are in the reciprocal axes of the conventional cell."], "caution": "The crystal's structure or ground state is in some doubt; see the notes after the results.", "values": {"band_gap_eV": 5.15, "gap_type": "indirect", "valence_top_at": "zone-boundary point k = (0, 0, 0.5)", "conduction_bottom_at": "near k = (0.33, 0, 0)", "least_direct_gap_eV": 5.32, "least_direct_gap_at": "zone-boundary point k = (0, 0, 0.5)", "band_gap_with_spin_orbit_eV": 5.15}, "structure": {"cell": {"a": 6.253, "b": 16.39, "c": 5.609}, "sites": [["C", "2a", 0, 0, 0.1056], ["C", "4c", 0.1398, 0.9476, 0.9462], ["C", "4c", 0.1712, 0.6885, 0.2834], ["C", "4c", 0.1923, 0.7259, 0.5353], ["H", "4c", 0.0599, 0.5428, 0.4712], ["H", "4c", 0.0459, 0.9035, 0.8458], ["H", "4c", 0.0991, 0.0388, 0.2199], ["H", "4c", 0.0689, 0.3891, 0.0255], ["H", "4c", 0.1385, 0.437, 0.7753], ["H", "4c", 0.1955, 0.7005, 0.8703], ["H", "4c", 0.225, 0.9861, 0.8194], ["H", "4c", 0.2462, 0.847, 0.1494], ["O", "2b", 0, 0.5, 0.5748], ["O", "4c", 0.1343, 0.6139, 0.2612], ["O", "4c", 0.1895, 0.6716, 0.7063], ["O", "4c", 0.1916, 0.7385, 0.1148], ["O", "4c", 0.2085, 0.7994, 0.5627], ["N", "4c", 0.1968, 0.402, 0.9152]], "relaxed_in": "r²SCAN+rVV10", "starting_structure": "a measured one from the Crystallography Open Database"}, "ground_state": {"method": "r²SCAN+rVV10", "program": "dft", "energy_above_hull_meV_per_atom": 110, "band_gap_eV": 3.79, "magnetic_order": "none"}, "notes_on_the_results": {"notes": ["Spin–orbit coupling doesn't change the gap in r²SCAN on this structure, and so is taken not to change HSE06's.", "The remaining notes are on the crystal's structure and ground state.", "Its volume ends 7% smaller and its cell's a ends 8% shorter than in the measured structure from which it began. The calculation leaves out thermal and zero-point expansion."]}, "run_times": {"this_property": ["HSE06 single point with band energies (68 atoms, 12 k-points, bands at 6 k-points): 27 s on 16 vCPUs (AMD EPYC).", "r²SCAN single point (68 atoms, 18 k-points): 35 s on 4 vCPUs (Intel Xeon).", "r²SCAN single point (68 atoms, 72 k-points): 20 s on 16 vCPUs (AMD EPYC).", "r²SCAN single point with band energies, 3 runs (68 atoms, 18 k-points): from 11 s (bands at 7 k-points) to 29 s (bands at 49 k-points) on 16 vCPUs (AMD EPYC), summing to 59 s.", "r²SCAN+SOC single point with band energies (68 atoms, 18 k-points, with a search for the band edges over many further k-points): 1.9 min on 16 vCPUs (AMD EPYC).", "Together these used 62 vCPU-minutes.", "Of these, the runs added for a study of the band edges with spin–orbit coupling (methods run: r²SCAN, r²SCAN+SOC) used 55 vCPU-minutes.", "A calculation may also rest on runs that weren't added for it."]}}